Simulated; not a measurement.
{"series": "Al(C2H5)3Cl* + Cu* → Al(C2H5)2Cl* + Cu(C2H5)*, on the clean faces of conductors", "what_changes": "the face", "about": "These values are gathered from the members' own records, and the series may have further members that aren't given here. A pair of members is compared in the methods that have both. The methods disagree on it if two put it in opposite orders, each by more than any stated margin, and it's otherwise too close to tell if one is within that margin. Signs are counted likewise. A percentage is null where the mean size is within the margin. Agreement between methods doesn't show that they're right.", "quantities": [{"quantity": "the reaction's energy, in eV", "methods_and_checks": ["Plane-wave PAW DFT. rev-vdW-DF2 made the structures and vibrations, from starts that learned potentials proposed, and r²SCAN+rVV10, optB88-vdW and RPBE are single points on those structures. optB88-vdW is close kin to rev-vdW-DF2, so their agreement shows little, and RPBE has no dispersion, so it binds large fragments too weakly. A star marks what is adsorbed. Each fragment is alone in its cell on a clean face, where a film that grows is crowded and rough. Energies are electronic, with no zero-point energy unless they say so. Against 9 binding energies of H, O and small molecules on Ru, Rh and Ir, derived from measurements, the mean absolute error was 0.33 eV (29% of the mean size) in rev-vdW-DF2, 0.49 (43%) in r²SCAN+rVV10, 0.33 (29%) in optB88-vdW and 0.29 (25%) in RPBE. In rev-vdW-DF2, all of them were too strong. RPBE's error is mostly that of NH₃ and two alkanes, which it binds too weakly or not at all. In rev-vdW-DF2, 7 differences between them of over 0.2 eV (0.61 on average) were 25% off, and 100% had the right sign. So rev-vdW-DF2 missed our pass mark (0.2 eV and 25%, with differences under 50% off and 85% right in sign). Trends between faces are barely tested. No measured case had a halogen, a precursor or a large ligand, or was on Mo or a compound. In all 26 whole reactions that were checked against tabulated enthalpies (of metal halides, carbonyls and RuO₄), all four methods put the way from the gaseous precursor to the film too far uphill, by a mean 1.6 to 1.9 eV a molecule (47% to 57% of the mean size). Their spread doesn't show this error, and how it's shared among the steps is unknown."], "members": [{"member": "η₂-CuAl(001)", "rev-vdW-DF2": -0.78, "r²SCAN+rVV10": -1.06, "optB88-vdW": -0.64, "RPBE": -0.7}, {"member": "θ-CuAl₂(001)", "note": "Cu* moves distant atoms of the slab by up to 0.63 Å, so its energy may include a change of the face itself.", "rev-vdW-DF2": -0.39, "r²SCAN+rVV10": -0.34, "optB88-vdW": -0.28, "RPBE": -0.49}, {"member": "θ-CuAl₂(101)", "rev-vdW-DF2": -0.54, "r²SCAN+rVV10": -0.81, "optB88-vdW": -0.45, "RPBE": -0.36}], "agreement": {"margin": 0.05, "all methods but RPBE": {"on_each_member's_sign": {"agree": 3, "disagree": 0}, "on_each_pair's_order": {"agree": 3, "disagree": 0}}, "all methods": {"on_each_member's_sign": {"agree": 3, "disagree": 0}, "on_each_pair's_order": {"agree": 2, "disagree": 1}}, "r²SCAN+rVV10 against rev-vdW-DF2": {"on_each_member's_sign": {"agree": 3, "disagree": 0}, "on_each_pair's_order": {"agree": 3, "disagree": 0}, "mean_difference": -0.167, "mean_absolute_difference_as_percent_of_the_mean_size": 35.1, "mean_absolute_difference_in_changes_between_members_as_percent_of_their_mean_size": 84.6}, "optB88-vdW against rev-vdW-DF2": {"on_each_member's_sign": {"agree": 3, "disagree": 0}, "on_each_pair's_order": {"agree": 3, "disagree": 0}, "mean_difference": 0.113, "mean_absolute_difference_as_percent_of_the_mean_size": 19.9, "mean_absolute_difference_in_changes_between_members_as_percent_of_their_mean_size": 12.8}, "RPBE against rev-vdW-DF2": {"on_each_member's_sign": {"agree": 3, "disagree": 0}, "on_each_pair's_order": {"agree": 2, "disagree": 1}, "mean_difference": 0.0533, "mean_absolute_difference_as_percent_of_the_mean_size": 21.1, "mean_absolute_difference_in_changes_between_members_as_percent_of_their_mean_size": 71.8}}}, {"quantity": "the barrier, as the rise from the reactants to the highest of them, the top and the products, in eV", "methods_and_checks": ["Plane-wave PAW DFT. rev-vdW-DF2 made the structures and vibrations, from starts that learned potentials proposed, and r²SCAN+rVV10, optB88-vdW and RPBE are single points on those structures. optB88-vdW is close kin to rev-vdW-DF2, so their agreement shows little, and RPBE has no dispersion, so it binds large fragments too weakly. A star marks what is adsorbed. Each fragment is alone in its cell on a clean face, where a film that grows is crowded and rough. Energies are electronic, with no zero-point energy unless they say so. Against 15 barriers of small molecules on Ru, Rh, Ir and NiAl, derived from measurements (three are those of functionals that match molecular beams, one of them RPBE), the mean absolute error was 0.41 eV (46% of the mean size) in rev-vdW-DF2, 0.50 (55%) in r²SCAN+rVV10, 0.35 (39%) in optB88-vdW and 0.16 (18%) in RPBE. On average rev-vdW-DF2 put the 7 from the gas 0.56 eV (77%) too low, the 5 splittings on the surface 0.29 eV (31%) too low and the 3 recombinations 0.28 eV (22%) too high. In rev-vdW-DF2, 29 differences between them of over 0.2 eV (0.87 on average) were 58% off, and 86% had the right sign. So rev-vdW-DF2 missed our pass mark (0.2 eV and 25%, with differences under 50% off and 85% right in sign). RPBE met it. Trends between faces are barely tested. No measured case had a halogen, a precursor or a large ligand, or was on Mo or a silicide. In all 26 whole reactions that were checked against tabulated enthalpies (of metal halides, carbonyls and RuO₄), all four methods put the way from the gaseous precursor to the film too far uphill, by a mean 1.6 to 1.9 eV a molecule (47% to 57% of the mean size). Their spread doesn't show this error, and how it's shared among the steps is unknown."], "members": [{"member": "η₂-CuAl(001)", "r²SCAN+rVV10": 0.59, "optB88-vdW": 0.67, "RPBE": 0.54}, {"member": "θ-CuAl₂(001)", "note": "On the lowest proposed path DFT couldn't converge this step's saddle, so the barrier is only an estimate, which may be too high or too low. Cu* moves distant atoms of the slab by up to 0.63 Å, so its energy may include a change of the face itself. ", "rev-vdW-DF2": 0.41, "r²SCAN+rVV10": 0.5, "optB88-vdW": 0.46, "RPBE": 0.41}, {"member": "θ-CuAl₂(101)", "note": "On the lowest proposed path DFT couldn't converge this step's saddle, so the barrier is only an estimate, which may be too high or too low.", "rev-vdW-DF2": 0.21, "r²SCAN+rVV10": 0.2, "optB88-vdW": 0.31, "RPBE": 0.46}]}]}